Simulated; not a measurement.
{"formula": "Na2MgAlF7", "space_group": "Imma", "property": "elastic stiffness", "method": {"name": "r²SCAN, from the stresses under strains of about 1% with the atoms relaxed, at 0 K", "program": "dft", "known_error": "In our tests of r²SCAN on semiconductors and insulators without moments, the bulk modulus was typically 6% from the measured one (167 crystals), and the shear modulus 4%, mostly too high (57)."}, "notes": ["The constants are the independent ones, in Voigt's notation, with x along a and y in the plane of a and b.", "The first three moduli are a polycrystal's, as Hill's means of Reuss's and Voigt's bounds, and they give the sound speeds and the Debye temperature. The hydrostatic bulk modulus is a single crystal's, in the limit of zero pressure. The minimum conductivity is Cahill's estimate of what vibrations alone would carry in the same solid fully disordered, at high temperature, and isn't the crystal's.", "An elastically stable crystal can still have unstable vibrations.", "The remaining notes are on the crystal's structure and ground state.", "The gap of a halide in r²SCAN is typically 25 to 35% too narrow, by our tests."], "structure": {"cell": {"a": 7.027, "b": 9.977, "c": 7.299}, "sites": [["Na", "4a", 0, 0, 0], ["Na", "4c", 0.25, 0.25, 0.25], ["Mg", "4d", 0.25, 0.25, 0.75], ["Al", "4b", 0, 0, 0.5], ["F", "4e", 0, 0.25, 0.8638], ["F", "8h", 0, 0.0867, 0.2784], ["F", "16j", 0.186, 0.1125, 0.569]], "relaxed_in": "r²SCAN", "starting_structure": "a measured one from the Crystallography Open Database"}, "values": {"bulk_modulus_GPa": 71.5, "shear_modulus_GPa": 45.2, "young_modulus_GPa": 112, "poisson_ratio": 0.24, "elastically_stable": true, "elastic_constants_GPa": {"C11": 135, "C12": 47.1, "C13": 31.2, "C22": 135, "C23": 47.8, "C33": 123, "C44": 52.4, "C55": 36.6, "C66": 50.7}, "density_g_per_cm3": 2.99, "hydrostatic_bulk_modulus_GPa": 71.2, "bulk_modulus_bounds_GPa": [71.2, 71.7], "shear_modulus_bounds_GPa": [44.7, 45.8], "universal_anisotropy_index": 0.12, "bulk_over_shear_modulus": 1.58, "young_moduli_along_x_y_z_GPa": [116, 107, 105], "linear_compressibilities_along_x_y_z_per_TPa": [4.84, 3.79, 5.41], "longitudinal_sound_speed_km_per_s": 6.64, "transverse_sound_speed_km_per_s": 3.89, "mean_sound_speed_km_per_s": 4.31, "debye_temperature_K": 567, "minimum_lattice_thermal_conductivity_W_per_m_K": 1.6}, "measured": ["Measured: density 2.97 g/cm³ (weberite, calculated from X-ray cell).", "Measured: density 2.96 g/cm³ (weberite, specific gravity of mineral)."], "ground_state": {"method": "r²SCAN", "program": "dft", "energy_above_hull_meV_per_atom": 0, "magnetic_order": "none"}, "run_times": {"this_property": ["r²SCAN relaxation in a fixed cell for the elastic constants, 7 runs (22 atoms, 4×4×4 k-mesh): from 10 s to 17 s (both of those: 3 steps) on 16 vCPUs (AMD EPYC), summing to 1.7 min."]}}